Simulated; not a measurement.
{"formula": "HoSe", "space_group": "Fm-3m", "property": "plasma frequency and Fermi velocity", "method": {"name": "r²SCAN", "program": "Our DFT code and BoltzTraP2 26.3.1", "known_error": "In our tests on 28 metals, its plasma frequencies missed the measured ones by 13% in the median and were mostly too high, most of all in the magnets Fe and FeSn, at 1.7 and 2.6 times the measured."}, "notes": ["BoltzTraP2 interpolated the bands from 145 irreducible k-points. The sums over the Fermi surface are at 300 K, without spin–orbit coupling. The plasma frequency is Drude's, unscreened. All electrons are taken to have one mean free path λ, which isn't calculated. Correlations that make electrons heavier are left out.", "The remaining notes are on the crystal's structure and ground state.", "A real form can lie above another if it is made at high pressure or temperature. DFT can also misrank two forms, as r²SCAN puts rutile above anatase, and hcp Co above bcc.", "Ho is calculated as trivalent, with its 4f electrons held in the core, so their moment and levels are left out. Its PAW file is pslibrary's, regenerated with an added f projector that was set by agreement with VASP."], "caution": "The crystal's structure or ground state is in some doubt; see the notes after the results.", "structure": {"cell": {"a": 5.701}, "sites": [["Ho", "4a", 0, 0, 0], ["Se", "4b", 0.5, 0.5, 0.5]], "relaxed_in": "r²SCAN", "starting_structure": "a measured one from the Crystallography Open Database"}, "values": {"plasma_frequency_eV": 6.79, "rms_fermi_velocity_1e5_m_per_s": 9.31, "resistivity_times_mean_free_path_1e-16_ohm_m2": 10.5}, "ground_state": {"method": "r²SCAN", "program": "our DFT code", "energy_above_hull_meV_per_atom": 7, "magnetic_order_without_4f_moments": "none"}, "notes_on_the_results": {"notes": ["On their own k-mesh, these sums have 0.47 states per eV and atom at the Fermi level.", "The remaining notes are on the crystal's structure and ground state.", "The crystal lies 7 meV per atom above another structure of this formula, one from OQMD in space group P6_3/mmc."]}, "run_times": {"this_property": ["Our DFT code, r²SCAN single point with band energies, 3 runs (2 atoms, 1,024 k-points): from 7 s (bands at 72 k-points) to 9 s (bands at 320 k-points) on 4 vCPUs (AMD EPYC), summing to 23 s.", "BoltzTraP2, band interpolation and Boltzmann transport, 2 runs (2 atoms, 3 bands): 7 s (145 irreducible k-points) and 10 s (72 irreducible k-points) on 4 vCPUs (AMD EPYC).", "Together these used 2.7 vCPU-minutes."]}}